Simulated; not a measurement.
{"formula": "Y(SeO3)F", "space_group": "P2_1/m", "property": "surface energy and band edges", "of": {"face": "(1 0 0)", "termination": "F, with Se at 1.56 Å beneath it as cut"}, "method": {"name": "r²SCAN on a slab, with HSE06 for the band edges that are marked so", "program": "dft", "known_error": "In our tests on ten faces, ionisation energies were on average 0.4 eV off in HSE06 and 0.8 in r²SCAN, and up to 1.1 and 1.7 too low (MgO), and seven faces' affinities 0.3 and 0.4 eV off on average, and up to 0.9 and 1.2; the surface energy is untested."}, "notes": ["The cut isn't flat, but goes round some atoms.", "The cut breaks 4.3 Y–F (2.20 Å) bonds per nm², for the two new faces together.", "The slab is bare and stoichiometric. A learned potential (PET-OMat) chose its cut and starting positions, from which r²SCAN relaxed it, with its middle held. A reconstruction may have been missed.", "The remaining notes are on the crystal's structure and ground state.", "A real form can lie above another if it is made at high pressure or temperature. DFT can also misrank two forms, as r²SCAN puts rutile above anatase, and hcp Co above bcc.", "The gap in r²SCAN is typically 20 to 30% too narrow, by our tests."], "caution": "The crystal's structure or ground state is in some doubt; see the notes after the results.", "structure": {"cell": {"a": 4.387, "b": 7.013, "c": 6.562, "beta": 95.62}, "sites": [["Y", "2e", 0.0397, 0.25, 0.1326], ["Se", "2e", 0.8175, 0.25, 0.6486], ["O", "2e", 0.0777, 0.25, 0.4796], ["O", "4f", 0.0564, 0.574, 0.1806], ["F", "2e", 0.5392, 0.25, 0.1412]], "relaxed_in": "r²SCAN", "starting_structure": "a calculated one from the Materials Project", "slab": {"atoms": 60, "thickness_A": 21.8, "surface_cell": {"a": 6.56, "b": 7.01, "gamma": 90.0}}}, "values": {"surface_energy_J_per_m2": 0.55, "ionisation_energy_eV": 7.85, "electron_affinity_eV": 3.4, "ionisation_energy_hse06_eV": 8.52, "electron_affinity_hse06_eV": 3.02, "gap_at_face_eV": 4.46, "tensile_surface_stress_averaged_over_directions_N_per_m": 0.6, "outer_atoms_move_out_from_slab_middle_A": {"F": -0.08}}, "ground_state": {"method": "r²SCAN", "program": "dft", "energy_above_hull_meV_per_atom": 11, "magnetic_order": "none"}, "notes_on_the_results": {"notes": ["Another cut of this face gives 0.53 J/m².", "The remaining notes are on the crystal's structure and ground state.", "Another structure of this formula, one from the Materials Project in space group P2_1/c, lies 7 meV per atom below the crystal."]}, "run_times": {"this_property": ["The learned potential PET-OMat, first guess at the structure, which DFT may not use (12 atoms): 9 s on 4 vCPUs (AMD EPYC).", "The learned potential PET-OMat, screening and relaxations of candidate slabs, 3 runs (at most 128 atoms): from 67 s (1 face) to 8.4 min (12 faces) on 16 vCPUs (AMD EPYC), summing to 12 min.", "r²SCAN relaxation in a fixed cell, 9 runs (cell with vacuum): from 10 s (24 atoms, 12 k-points, 5 steps) to 37 s (60 atoms, 9 k-points, 8 steps) on 16 vCPUs (AMD EPYC), summing to 3.2 min.", "r²SCAN single point, 7 runs (cell with vacuum): from 9 s (36 atoms, 15 k-points) to 24 s (60 atoms, 12 k-points) on 16 vCPUs (AMD EPYC), summing to 1.8 min.", "r²SCAN single point, 9 runs: from 7 s (12 atoms, 60 k-points) to 29 s (36 atoms, 4 k-points, cell with vacuum) on 4 vCPUs (AMD EPYC), summing to 2.5 min.", "r²SCAN single point with band energies, 4 runs (cell with vacuum): from 26 s to 83 s (both of those: 36 atoms, 15 k-points, bands at 26 k-points) on 16 vCPUs, summing to 3.0 min.", "r²SCAN single point with band energies, 2 runs (12 atoms, bands at 1 k-point): 10 s (24 k-points) and 11 s (45 k-points) on 4 vCPUs (AMD EPYC).", "HSE06 single point with band energies (12 atoms, 24 k-points, bands at 3 k-points): 12 s on 16 vCPUs (AMD EPYC).", "HSE06 single point, 4 runs (cell with vacuum): from 1.9 min (24 atoms, 6 k-points) to 7.7 min (36 atoms, 4 k-points) on 16 vCPUs (AMD EPYC), summing to 19 min.", "Together these used 11 vCPU-hours.", "These runs were for 5 cuts of its faces together."]}}